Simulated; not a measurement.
{"defect": "Al in place of Zn", "place": "3.8 Å into the amorphous InGaZn₄O₇ from interface 2, amorphous InGaZn₄O₇ over amorphous Al₂O₃", "stack": "amorphous Al₂O₃ on amorphous InGaZn₄O₇", "series": ["Al on the Zn site of amorphous InGaZn₄O₇ in a stack of amorphous Al₂O₃ on amorphous InGaZn₄O₇, by its depth at interface 2, amorphous InGaZn₄O₇ over amorphous Al₂O₃"], "model": "The clean cell has 273 atoms and is 11.0 × 11.0 Å in the plane. It repeats 14 Å of amorphous InGaZn₄O₇ and 11 Å of amorphous Al₂O₃, with no vacuum. The periodic stack has 14 Å of amorphous InGaZn₄O₇ and 11 Å of amorphous Al₂O₃, with two abrupt interfaces and no hydrogen. Both glasses were melted and quenched together, with walls to keep their cations from mixing, on the learned potential NEP89, and then annealed on the learned potential PET-MAD, while a restraint kept the layers from polarising along the normal. This one was chosen from 10 that r²SCAN relaxed, by their energies, gaps, built-in fields and odd coordinations. r²SCAN aged it by keeping whichever of 490 local disturbances lowered it, and relaxed its atoms and its period at a fixed area. The disorder of so small a cell leaves a built-in field of about 0.6 V/nm in the amorphous Al₂O₃, in r²SCAN. It is one model of many possible local structures.", "method": "Plane-wave PAW DFT in our DFT code, with waves that fade out about a cutoff of 510 eV and end at 561, the one k-point (¼, ¼, ¼) and 0.01 eV of Gaussian smearing. The meta-GGA r²SCAN and the screened hybrid HSE06 each relaxed all the atoms, at a fixed lattice. The learned potential PET-MAD, which knows no charge, relaxed 42 starts near this site and proposed 12 forms. Rough neutral single points, and then the relaxed states' orbitals, suggested which charges could be stable with the Fermi level between about -0.2 and 2.7 eV on HSE06's scale below. No charge past ±4 was tried, nor past ±2 in a cell that differs from the clean one only by an O atom or an added H. r²SCAN relaxed the likeliest forms, and some that were built by rule, with the charge +1 or 0. In each charge that it held, it also relaxed any new form among the lowest two that another learned potential found from those forms and 32 or more distortions. That search had two rounds, whose starts and forms are counted together, repeats included. The second had more and other distortions, and handed up to twice as many forms to r²SCAN. HSE06 relaxed the lowest of them and further starts, with the charge +1 or 0. Each charge's lowest state was then solved again, in every functional, with a free spin and a search for lower electronic states. A charge counts only if it stays at the defect. Its periodic images are removed by this study's own solution of Komsa and Pasquarello's model, with a Gaussian charge and a fitted dipole between layers of calculated permittivity, lined up at the far atoms. As a check, HSE06 relaxed each state again in a cell of twice the area, without that search. A layer's band edges are calculated apart, in the same functional on a k-mesh, and lined up by the potential at its inner atoms. They are the bulk material's, and lack a thin layer's confinement, though a monolayer's are those of the lone sheet. A crystal's have r²SCAN's shift from spin–orbit coupling, which nothing else has, and a glass's lie in the tails of its bands. No energy has vibrations or temperature.", "known_errors": "Against 10 measured levels of dangling bonds at Si and SiC under SiO₂, HSE06 was 0.58 eV off on average (28% of the gap). That failed our check, as it did no better between like cases than predicting no change. On Si its +1/0 levels were on average 0.31 eV too low (28%), and its 0/−1 levels 0.13 eV too high (12%). On SiC those of a C adatom over a second-layer C, which may not be the measured centre, were 2.01 eV too high (62%). Against 46 measured levels of main-group defects in bulk crystals, placed in the middle of such stacks' channels, HSE06 gave a value for 43, and was 0.13 eV off on average (7% of the gap). That missed our marks, but beat predicting no change between like cases. Against 24 measured levels of transition metals placed likewise, HSE06 was 0.18 eV off on average (13% of the gap). That passed our check. Against 9 measured levels in insulators, which are less surely assigned, HSE06 gave a value for 7, and was 0.54 eV off on average (8% of the insulator's calculated gap), mostly too low. That missed our marks, but beat predicting no change between like cases. Against 36 measured valence offsets at insulators, HSE06 was 0.73 eV off on average (36% of their size), mostly too low. That missed our marks, but beat predicting no change between like cases. HSE06's isotropic hyperfine couplings were a median of 22% from 9 measured ones. That missed our marks, but beat predicting no change between like cases. A 4×4 k-mesh moved r²SCAN's formation energies of seven defects by up to 0.03 eV (about 1%) in a stack on Si that is 12 Å wide, and a Si vacancy's by 0.18 eV (about 5%) in one of 11 Å. The search for forms had one round unless the method says two, and it can miss a lower one, above all in a glass. After one round, a harder search put some charge over 0.1 eV lower in r²SCAN in 18 of 70 random defects, by 0.55 eV on average (19% of those formation energies) and up to 1.3. After two, a third round did so in 8 of 50 others, by 0.47 eV on average (23% of those formation energies) and up to 1.0. A state with fewer than two unpaired electrons had our DFT code's light search for lower electronic states, and its standard one lowered none of 180 such states. In 139 defects, VASP's r²SCAN levels on the same structures differed by 0.02 eV on average (0.8% of the first layer's HSE06 gap).", "notes": ["None of the other charges that were tried gave HSE06 a deep level in that range. This cell can't show a shallow level."], "conventions": "Edges, levels and orbitals count from each functional's own valence edge of amorphous InGaZn₄O₇, where that layer comes nearest to the defect. A formation energy has the Fermi level there, and exchanges atoms with fcc Al and hcp Zn. A solid element has its r²SCAN structure, a dense k-mesh, and no spin unless it's Cr, Mn, Fe, Co or Ni. A hybrid's energy for a metal is a doubtful zero, as the program often warned there of an unstable state, and its search lowered Co and Ni by 0.1 to 0.3 eV an atom. Atoms keep their numbers in the clean stack. The near atoms' places count from the defect's centre, with z across the layers. Each is at its periodic image nearest that, so a bond may cross the cell's edge. An IAO charge is an atom's charge in our DFT code's intrinsic atomic orbitals.", "the_site_in_the_clean_stack_in_HSE06": {"atoms": [{"atom": "Zn32", "bonds_angstrom": ["O 1.974", "O 2.006", "O 2.039", "O 2.108", "O 2.175"], "iao_charge": 1.5}]}, "band_edges_eV": {"HSE06": {"amorphous InGaZn₄O₇": {"valence": 0.0, "conduction": 2.47}, "amorphous Al₂O₃": {"valence": -0.21, "conduction": 5.23}}, "HISS": {"amorphous InGaZn₄O₇": {"valence": 0.0, "conduction": 3.4}, "amorphous Al₂O₃": {"valence": -0.31, "conduction": 6.2}}, "TASK": {"amorphous InGaZn₄O₇": {"valence": 0.0, "conduction": 2.25}, "amorphous Al₂O₃": {"valence": -0.39, "conduction": 5.72}}, "r²SCAN": {"amorphous InGaZn₄O₇": {"valence": 0.0, "conduction": 1.32}, "amorphous Al₂O₃": {"valence": -0.24, "conduction": 4.14}}}, "lowest held charges as the Fermi level rises through the gap of amorphous InGaZn₄O₇": {"HSE06": ["+1"], "HISS": ["+1"], "TASK": ["+1"], "r²SCAN": ["+1"]}, "charge_states": [{"charge": "+1", "formation_energy_eV": {"HSE06": -6.31, "HISS": -7.1, "r²SCAN": -5.4}, "in_HSE06": {"net_spin_moment_mu_B": 0, "atoms": [{"atom": "Al274", "bonds_angstrom": {"O69": 1.825, "O72": 1.833, "O271": 1.853, "O92": 1.854, "O260": 1.992}, "iao_charge": 1.19}, {"atom": "In16", "bonds_angstrom": {"O86": 2.03, "O83": 2.06, "O99": 2.117, "O97": 2.215, "O71": 2.438}, "iao_charge": 1.15, "iao_charge_in_the_clean_stack": 1.14}, {"atom": "O271", "bonds_angstrom": {"Al274": 1.853, "In13": 2.104, "In19": 2.153}, "bond_angles_degrees": [97.9, 120.7, 137.8], "iao_charge": -0.88, "iao_charge_in_the_clean_stack": -0.96}, {"atom": "Zn43", "bonds_angstrom": {"O95": 1.879, "O217": 1.896, "O117": 2.153, "O141": 2.166}, "bond_angles_degrees": [79.4, 80.7, 99.7, 107.0, 131.6, 170.1], "iao_charge": 1.5, "iao_charge_in_the_clean_stack": 1.5}, {"atom": "O89", "bonds_angstrom": {"Zn47": 1.971, "Zn50": 1.98, "Zn37": 2.029, "Zn39": 2.111}, "bond_angles_degrees": [94.6, 101.0, 109.1, 110.6, 115.0, 122.4], "iao_charge": -1.4, "iao_charge_in_the_clean_stack": -1.41}], "new_bonds_angstrom": {"O69–Al274": 1.82, "O72–Al274": 1.83, "O92–Al274": 1.85, "O260–Al274": 1.99, "O271–Al274": 1.85}, "broken_bonds_angstrom": {"In16–O271": 3.19, "Zn43–O89": 2.67}, "largest_move_of_a_host_atom_angstrom": {"within 5 Å": 0.48, "beyond": 0.28}, "included_correction_for_periodic_images_eV": 0.05, "near_atoms_angstrom": {"Al274": [0.0, 0.0, 0.0], "O69": [0.51, 0.57, -1.66], "O72": [-1.78, -0.44, 0.06], "O271": [-0.34, 1.77, 0.45], "O92": [1.21, -0.2, 1.39], "O260": [0.51, -1.9, -0.28], "Ga6": [2.29, -1.59, 0.75], "Zn30": [-2.1, -0.26, 1.97], "In19": [-0.6, 2.53, -1.55], "Zn33": [-1.01, -2.79, 0.61], "Zn65": [0.31, -0.82, 3.09], "O136": [-1.18, -1.93, 2.34], "Ga1": [0.29, -0.19, -3.32], "Ga7": [-3.26, 0.34, -0.74], "O212": [-2.37, 1.21, -2.12], "O76": [-0.97, 0.8, 3.19], "In13": [0.17, 2.51, 2.35], "O97": [-1.54, 4.14, -0.47], "O83": [-4.16, 1.82, -0.01], "In16": [-3.09, 3.33, 0.89], "O86": [-1.69, 3.86, 2.26], "Zn37": [-4.0, -2.77, -1.27], "O141": [-3.15, -2.87, -3.08], "Zn47": [4.1, -3.92, -0.23], "O71": [-4.53, 2.99, 2.83], "O95": [-3.36, 4.95, -2.37], "Zn39": [4.21, -3.74, -3.37], "O99": [-4.48, 4.9, 0.62], "O89": [5.44, -3.99, -1.68], "Zn43": [-3.95, -4.8, -3.65], "Zn50": [-5.04, 5.13, -1.3], "O217": [-4.44, -3.77, -5.16], "O117": [5.02, -5.49, -3.91]}}, "change of HSE06's formation energy in a cell of twice the area, eV": -0.01}], "to_add_to_HSE06's_formation_energies_eV": {"with Al from amorphous Al₂O₃ that is in equilibrium with the element O": 7.49}, "charges_tried_and_not_held": {"HSE06": {"0": "an electron lay in the stack's own empty states, wholly or in part"}, "r²SCAN": {"0": "an electron lay in the stack's own empty states, wholly or in part"}}, "agreement_of_the_functionals": {"formation_energies_of_one_sign": "1 of 1"}, "run_times": ["r²SCAN relaxation in our DFT code, 11 runs (273 atoms): 41 to 453 s each on 16 vCPUs (AMD EPYC, Intel Xeon).", "search of the defect's forms with the learned potential PET-MAD, 2 runs (273 atoms): 180 to 244 s each on 16 vCPUs (AMD EPYC, Intel Xeon).", "r²SCAN single point with a search for lower states in our DFT code, 2 runs (273 atoms): 156 to 224 s each on 16 vCPUs (AMD EPYC, Intel Xeon).", "r²SCAN rough single points on the proposed forms in our DFT code, 4 runs (273 atoms): 87 to 196 s each on 16 vCPUs (Intel Xeon).", "relaxations with a learned potential, and not DFT, 2 runs (273 atoms): 9 to 15 s each on one shared H100.", "HSE06 relaxation in our DFT code, 2 runs (273 atoms): 384 to 400 s each on 16 vCPUs (AMD EPYC).", "HSE06 single point with a search for lower states in our DFT code, 2 runs (273 atoms): 607 to 949 s each on 32 vCPUs (AMD EPYC).", "HSE06 relaxation in our DFT code (273 atoms): 459 s on 32 vCPUs (AMD EPYC).", "HISS single point with a search for lower states in our DFT code, 2 runs (273 atoms): 625 to 2,376 s each on 32 vCPUs (AMD EPYC, Intel Xeon).", "TASK single point with a search for lower states in our DFT code, 2 runs (273 atoms): 135 to 257 s each on 16 vCPUs (AMD EPYC, Intel Xeon 6975P-C).", "HSE06 relaxation in our DFT code (546 atoms): 30 s on one H200.", "HSE06 relaxation in our DFT code (546 atoms): 50 s on one H100."]}